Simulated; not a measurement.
{"formula": "Ca4PtO6", "space_group": "R-3c", "property": "Seebeck coefficient against doping and temperature", "of": {"carriers": "electrons"}, "method": {"name": "Boltzmann equation at a constant relaxation time, on HSE06's bands with spin–orbit coupling, as our own script fitted them to its levels and r²SCAN's", "program": "The DFT code and BoltzTraP2 26.3.1"}, "notes": ["BoltzTraP2 interpolated the bands from 90 k-points that symmetry leaves distinct, and misses further points near the edges by about 1 meV.", "Each mass is that of one parabolic band with as many electrons and the same conductivity or Seebeck coefficient.", "The values without an axis are for grains of all orientations side by side.", "While one sign of carrier conducts, the coefficient depends on how the relaxation time changes with energy, and not on its length. The second set of values has scattering in proportion to the density of states, which in doped crystals missed measurements by more, nearly always falling short, and sometimes had the wrong sign.", "Doping only moves the Fermi level in the static crystal's bands, which is crude at 10²¹ per cm³. Phonon drag and polarons are left out, and whether the crystal can be so doped or so heated isn't calculated.", "The remaining notes are on the crystal's structure and ground state.", "In our tests on compounds of Rh, Ir, Pd, Pt or Au with oxygen or a halogen, the gap in r²SCAN was typically 30 to 50% narrower than HSE06's, which may itself be too wide."], "caution": "Some of these results are doubtful; see the notes after them.", "structure": {"cell": {"a": 9.317, "c": 11.209}, "sites": [["Ca", "6a", 0, 0, 0.25], ["Ca", "18e", 0.3635, 0, 0.25], ["Pt", "6b", 0, 0, 0], ["O", "36f", 0.0334, 0.1923, 0.3951]], "relaxed_in": "r²SCAN", "starting_structure": "a measured one from the Crystallography Open Database"}, "values": {"net_doping_per_cm3": [1e+18, 1e+19, 1e+20, 1e+21], "seebeck_coefficient_microvolt_per_K": {"300 K": [-710, -512, -319, -147], "600 K": [-800, -602, -404, -211], "900 K": [-835, -637, -439, -241]}, "seebeck_coefficient_with_scattering_by_density_of_states_microvolt_per_K": {"300 K": [-598, -401, -216, -85], "600 K": [-733, -534, -339, -164], "900 K": [-794, -596, -398, -209]}, "seebeck_coefficient_by_axis_microvolt_per_K": {"a": {"300 K": [-698, -501, -308, -137], "600 K": [-791, -592, -395, -203], "900 K": [-829, -631, -432, -236]}, "c": {"300 K": [-748, -550, -355, -172], "600 K": [-822, -624, -425, -228], "900 K": [-849, -650, -452, -252]}}, "conductivity_over_relaxation_time_1e18_per_ohm_m_s": {"300 K": [0.0098, 0.098, 0.97, 9.0], "600 K": [0.008, 0.08, 0.79, 7.5], "900 K": [0.0067, 0.067, 0.67, 6.4]}, "conductivity_over_relaxation_time_by_axis_1e18_per_ohm_m_s": {"a": {"300 K": [0.011, 0.11, 1.1, 9.6], "600 K": [0.0084, 0.084, 0.83, 7.7], "900 K": [0.0068, 0.068, 0.68, 6.4]}, "c": {"300 K": [0.0069, 0.069, 0.7, 7.7], "600 K": [0.0072, 0.072, 0.72, 7.2], "900 K": [0.0066, 0.066, 0.66, 6.4]}}, "fermi_level_above_the_conduction_band_bottom_eV": {"300 K": [-0.14, -0.08, -0.01, 0.06], "600 K": [-0.35, -0.23, -0.11, 0.02], "900 K": [-0.58, -0.4, -0.22, -0.03]}, "conductivity_mass_in_electron_masses": {"300 K": [2.9, 2.9, 2.9, 3.1], "600 K": [3.5, 3.5, 3.5, 3.7], "900 K": [4.2, 4.2, 4.2, 4.4]}, "seebeck_mass_in_electron_masses": {"300 K": [5.4, 5.4, 5.5, 5.9], "600 K": [5.4, 5.4, 5.4, 5.3], "900 K": [4.7, 4.7, 4.7, 4.5]}, "highest_power_factor_over_relaxation_time_1e10_W_per_m_K2_s": {"300 K": 19, "600 K": 34, "900 K": 37}, "doping_at_that_power_factor_per_cm3": {"300 K": 1e+21, "600 K": 1e+21, "900 K": 1e+21}, "seebeck_coefficient_at_that_power_factor_microvolt_per_K": {"300 K": -147, "600 K": -211, "900 K": -241}, "gap_of_these_bands_eV": 4.14}, "ground_state": {"method": "r²SCAN", "program": "dft", "energy_above_hull_meV_per_atom": 5, "magnetic_order": "none"}, "notes_on_the_results": {"notes": ["The bands are r²SCAN's, corrected by a fit to HSE06's own levels at 36 k-points. Near the edges the fit misses a point that is left out of it by about 2 meV, on average.", "The bands have a gap of 4.14 eV, against a gap of 2.80 eV in r²SCAN with spin–orbit coupling.", "Within 0.3 eV of their bottom, the conduction bands have minima at Γ (one valley), at Γ (one valley, 0.04 eV higher) and at Γ (one valley, 0.26 eV higher).", "The highest power factor is sought among the dopings of 10¹⁷ to 10²¹ per cm³ that give the coefficient the carriers' own sign, and leave the Fermi level within 0.5 eV of the gap. At 300, 600 and 900 K it is still rising at one of those limits."], "on_the_method": {"known_error": "In our only tests with gaps over 1 eV in r²SCAN, on three oxides and TiCoSb, whose gaps reach 2.2 eV, it fell short of all 14 measured coefficients, typically by a third."}}, "run_times": {"this_property": ["r²SCAN+SOC single point with band energies, 5 runs (22 atoms, 32 k-points): from 13 s (bands at 4 k-points) to 45 s (bands at 52 k-points) on 16 vCPUs (AMD EPYC), summing to 2.4 min.", "Gaussian-process model of a hybrid's correction to the bands, 3 runs: 1 to 2 s each on 4 vCPUs (AMD EPYC), summing to 5 s.", "HSE06+SOC single point with band energies, 5 runs (22 atoms, 3×3×3 k-mesh, bands at 6 k-points, light settings): 90 s to 2.2 min each on 32 vCPUs (AMD EPYC), summing to 9.0 min.", "BoltzTraP2, band interpolation and Boltzmann transport (22 atoms, 12 bands, 90 irreducible k-points): 5 s on 4 vCPUs (AMD EPYC).", "BoltzTraP2, band interpolation and search for valleys (22 atoms, 12 bands, 90 irreducible k-points): 3 s on 4 vCPUs (AMD EPYC).", "Together these used 5.5 vCPU-hours."]}}